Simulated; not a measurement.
{"formula": "GdBrCl2", "space_group": "C2/m", "property": "effective masses", "method": {"name": "r²SCAN+rVV10 without spin–orbit coupling or phonons, as the bare bands' conductivity masses, averaged over each edge's carriers at 300 K", "program": "The DFT code and BoltzTraP2 26.3.1"}, "notes": ["The layers lie in the ab plane.", "A carrier's mass is the harmonic mean over directions.", "The distance to the next band is the least at one k-point, among the states within 0.1 eV of the edge.", "Spin–orbit coupling on its heavy atoms can change the masses markedly.", "The moments are held in their order, which a real crystal may have lost at 300 K. Another order, even of nearly the same energy, can halve or double a heavy mass.", "Values are capped at 50 mₑ. A heavier mass is only rough, and the interpolation's noise can make it far too light.", "Coordinates of k are in the reciprocal axes of the conventional cell.", "The remaining notes are on the crystal's structure and ground state.", "The gap of a halide in r²SCAN+rVV10 is typically 25 to 35% too narrow, by our tests.", "r²SCAN+rVV10 can choose the wrong magnetic order, or give one to a crystal that really has none."], "caution": "Some of these results are doubtful; see the notes after them.", "values": {"electron_mass_mₑ": "over 50", "electron_masses_by_direction_mₑ": {"along b": "over 50", "along a": "over 50", "normal to the ab plane": "over 50"}, "electron_mass_within_layers_mₑ": "over 50", "electron_density_of_states_mass_mₑ": 47, "effective_density_of_conduction_states_at_300_K_per_cm3": 8e+21, "conduction_bottom_at": "zone-boundary point k = (0, 1, 0.5)", "distance_to_the_next_conduction_band_of_its_spin_eV": 0.03, "hole_mass_mₑ": 1.6, "hole_masses_by_direction_mₑ": {"at 3° from [101]": 0.72, "along b": 3.0, "at 2° from [10−1]": 6.2}, "hole_mass_within_layers_mₑ": 2.2, "hole_density_of_states_mass_mₑ": 2.1, "effective_density_of_valence_states_at_300_K_per_cm3": 7.4e+19, "valence_top_at": "Γ", "distance_to_the_next_valence_band_of_its_spin_eV": 0.09}, "structure": {"cell": {"a": 6.923, "b": 12.408, "c": 6.402, "beta": 109.93}, "sites": [["Gd", "4g", 0, 0.1672, 0], ["Br", "4i", 0.2332, 0, 0.2689], ["Cl", "8j", 0.244, 0.1829, 0.7554]], "relaxed_in": "r²SCAN+rVV10", "starting_structure": "a calculated one from the Open Quantum Materials Database"}, "ground_state": {"method": "r²SCAN+rVV10", "program": "dft", "energy_above_hull_meV_per_atom": 52, "magnetic_order": "antiferromagnetic"}, "notes_on_the_results": {"notes": ["Electrons, whose edge lies at the zone-boundary point k = (0, 1, 0.5): 400 mₑ along b, 450 along a and 1400 normal to the ab plane, with a harmonic mean of 550. Within the layers the mass runs from 400 mₑ along b to 450 along a, with a harmonic mean of 420. Their density-of-states mass, with all bands and valleys, is 46.8 mₑ. At the edge's own wavevector, the next band of its spin lies 0.07 eV higher. Among the states within 0.1 eV of the edge, that vertical distance falls to about 0.03 eV.", "HSE06 puts the conduction bottom at zone-boundary point k = (0, 1, 0), so the electrons' masses may differ from these.", "The conduction bottom is probably gadolinium's empty 4f level, as it chiefly was in 161 of the 162 similar crystals with such heavy electrons whose edges we analysed. The electrons' masses then depend strongly on where that level falls, and in one repeat a second code's was nearly three times as heavy.", "The remaining notes are on the crystal's structure and ground state.", "Another structure of this formula, one built by analogy with a form of PrBrCl₂, in space group Pm, lies 41 meV per atom below the crystal."], "on_the_method": {"known_error": "We have no test on magnets or on bands as narrow as its electrons', whose masses depend strongly on the functional, and whose real carriers often hop as small polarons."}}, "run_times": {"this_property": ["r²SCAN+rVV10 single point with band energies, 5 runs (8 atoms, 135 k-points, spin-polarised): from 16 s (bands at 128 k-points) to 43 s (bands at 320 k-points) on 16 vCPUs (Intel Xeon), summing to 2.6 min.", "BoltzTraP2, band interpolation and Boltzmann transport (8 atoms, 22 bands, 453 irreducible k-points): 15 s on 4 vCPUs (AMD EPYC).", "Together these used 42 vCPU-minutes."]}}